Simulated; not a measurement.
{"formula": "Tl2SiS3", "space_group": "P-1", "property": "Seebeck coefficient against doping and temperature", "of": {"carriers": "electrons"}, "method": {"name": "Boltzmann equation at a constant relaxation time, on r²SCAN's bands with spin–orbit coupling and without rVV10", "program": "The DFT code and BoltzTraP2 26.3.1", "known_error": "In our only tests with gaps over 1 eV in r²SCAN, on three oxides and TiCoSb, whose gaps reach 2.2 eV, it fell short of all 14 measured coefficients, typically by a third."}, "notes": ["BoltzTraP2 interpolated the bands from 600 k-points that symmetry leaves distinct, and misses further points near the edges by about 1 meV.", "Each mass is that of one parabolic band with as many electrons and the same conductivity or Seebeck coefficient.", "The values without an axis are for grains of all orientations side by side. In so low a symmetry the axes are the conductivity's principal ones, which are found anew at each doping and temperature.", "While one sign of carrier conducts, the coefficient depends on how the relaxation time changes with energy, and not on its length. The second set of values has scattering in proportion to the density of states, which in doped crystals missed measurements by more, nearly always falling short, and sometimes had the wrong sign.", "The highest power factor is sought among the dopings of 10¹⁷ to 10²¹ per cm³ that give the coefficient the carriers' own sign, and leave the Fermi level within 0.5 eV of the gap.", "Doping only moves the Fermi level in the static crystal's bands, which is crude at 10²¹ per cm³. Phonon drag and polarons are left out, and whether the crystal can be so doped or so heated isn't calculated.", "The remaining notes are on the crystal's structure and ground state.", "The gap in r²SCAN+rVV10 is typically 20 to 30% too narrow, by our tests.", "With spin–orbit coupling a gap in r²SCAN+rVV10 is usually too narrow, so it needn't be nearer the real one than the gap without."], "caution": "The crystal's structure or ground state is in some doubt; see the notes after the results.", "structure": {"cell": {"a": 6.549, "b": 6.681, "c": 8.328, "alpha": 68.2, "beta": 90.86, "gamma": 68.52}, "sites": [["Tl", "2i", 0.0592, 0.1115, 0.1713], ["Tl", "2i", 0.3112, 0.2574, 0.6098], ["Si", "2i", 0.4538, 0.4318, 0.1789], ["S", "2i", 0.1277, 0.5076, 0.2269], ["S", "2i", 0.2996, 0.7474, 0.5977], ["S", "2i", 0.479, 0.7511, 0.9962]], "relaxed_in": "r²SCAN+rVV10", "starting_structure": "a calculated one from the Materials Project"}, "values": {"net_doping_per_cm3": [1e+18, 1e+19, 1e+20, 1e+21], "seebeck_coefficient_microvolt_per_K": {"300 K": [-591, -393, -202, -53], "600 K": [-669, -471, -275, -93], "900 K": [-710, -512, -314, -124]}, "seebeck_coefficient_with_scattering_by_density_of_states_microvolt_per_K": {"300 K": [-548, -351, -162, -29], "600 K": [-625, -427, -232, -54], "900 K": [-667, -469, -271, -82]}, "seebeck_coefficient_by_axis_microvolt_per_K": {"best conducting": {"300 K": [-578, -381, -188, -45], "600 K": [-654, -456, -260, -84], "900 K": [-696, -498, -300, -112]}, "second": {"300 K": [-601, -404, -212, -53], "600 K": [-676, -478, -280, -90], "900 K": [-712, -513, -315, -120]}, "third": {"300 K": [-645, -446, -250, -74], "600 K": [-716, -518, -319, -122], "900 K": [-752, -554, -355, -158]}}, "conductivity_over_relaxation_time_1e18_per_ohm_m_s": {"300 K": [0.034, 0.34, 3.4, 29], "600 K": [0.031, 0.31, 3.1, 26], "900 K": [0.027, 0.27, 2.6, 22]}, "conductivity_over_relaxation_time_by_axis_1e18_per_ohm_m_s": {"best conducting": {"300 K": [0.063, 0.63, 6.1, 42], "600 K": [0.051, 0.51, 5.0, 37], "900 K": [0.041, 0.41, 4.0, 31]}, "second": {"300 K": [0.029, 0.3, 3.0, 30], "600 K": [0.029, 0.29, 2.9, 26], "900 K": [0.025, 0.25, 2.5, 21]}, "third": {"300 K": [0.009, 0.091, 1.0, 16], "600 K": [0.012, 0.13, 1.3, 15], "900 K": [0.013, 0.13, 1.3, 13]}}, "fermi_level_above_the_conduction_band_bottom_eV": {"300 K": [-0.12, -0.05, 0.01, 0.16], "600 K": [-0.28, -0.16, -0.04, 0.14], "900 K": [-0.48, -0.3, -0.11, 0.11]}, "conductivity_mass_in_electron_masses": {"300 K": [0.83, 0.83, 0.84, 0.96], "600 K": [0.91, 0.91, 0.92, 1.1], "900 K": [1.1, 1.1, 1.1, 1.3]}, "seebeck_mass_in_electron_masses": {"300 K": [2.1, 2.1, 2.1, 1.8], "600 K": [2.0, 2.0, 1.9, 1.7], "900 K": [1.8, 1.8, 1.8, 1.6]}, "highest_power_factor_over_relaxation_time_1e10_W_per_m_K2_s": {"300 K": 15, "600 K": 30, "900 K": 39}, "doping_at_that_power_factor_per_cm3": {"300 K": 2e+20, "600 K": 4e+20, "900 K": 5e+20}, "seebeck_coefficient_at_that_power_factor_microvolt_per_K": {"300 K": -147, "600 K": -168, "900 K": -179}, "gap_of_these_bands_eV": 2.14}, "ground_state": {"method": "r²SCAN+rVV10", "program": "dft", "energy_above_hull_meV_per_atom": 0, "magnetic_order": "none"}, "notes_on_the_results": {"notes": ["The bands have a gap of 2.14 eV, against a gap of 2.28 eV without spin–orbit coupling.", "Within 0.3 eV of their bottom, the conduction bands have minima at the zone-boundary point k = (0, 0.5, 0.5) (one valley), at a point near k = (0.33, 0.6, 0.13) (2 valleys, 0.06 eV higher) and at Γ (one valley, 0.23 eV higher). Here k is in the reciprocal axes of the conventional cell. Valleys with a barrier of under 15 meV between them count as one.", "The remaining notes are on the crystal's structure and ground state.", "Learned potentials relaxed some other structures of this formula and put them higher, and DFT didn't calculate them, so one may still be lower."]}, "run_times": {"this_property": ["r²SCAN single point (12 atoms, 36 k-points): 9 s on 4 vCPUs (AMD EPYC).", "r²SCAN single point (12 atoms, 120 k-points): 8 s on 16 vCPUs (AMD EPYC).", "r²SCAN single point with band energies, 2 runs (12 atoms, 36 k-points): 6 s (bands at 53 k-points) and 10 s (bands at 102 k-points) on 16 vCPUs (AMD EPYC).", "r²SCAN single point with band energies, 2 runs (12 atoms, 36 k-points): 12 s (bands at 15 k-points) and 16 s (bands at 30 k-points) on 4 vCPUs (AMD EPYC).", "r²SCAN+SOC single point with band energies, 3 runs (12 atoms, 36 k-points): from 16 s (bands at 62 k-points) to 91 s (bands at 269 k-points) on 16 vCPUs, summing to 2.7 min.", "BoltzTraP2, band interpolation and Boltzmann transport (12 atoms, 11 bands, 600 irreducible k-points): 11 s on 4 vCPUs (AMD EPYC).", "BoltzTraP2, band interpolation and search for valleys (12 atoms, 11 bands, 600 irreducible k-points): 7 s on 4 vCPUs (AMD EPYC).", "Together these used 53 vCPU-minutes."]}}